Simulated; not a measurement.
{"formula": "Sc5Te2", "space_group": "Cmcm", "property": "magnetic moments under pressure", "method": {"name": "r²SCAN, from cells of slightly less and more volume with the shape and atoms relaxed, at 0 K", "program": "dft", "known_error": "In our tests of r²SCAN on three strongly magnetic metals, the net moment's fall with pressure was within 12% of the measured one in two of them, but three times too small in YFe₂, and in 29 crystals whose d ln m/d ln V was 1 or more, another meta-GGA found no magnetic order in half, and typically differed by a factor of two in the rest."}, "notes": ["The values leave out spin–orbit coupling.", "The remaining notes are on the crystal's structure and ground state.", "r²SCAN can give a metal moments that are too large, or that the real one lacks, and can choose the wrong order."], "caution": "The crystal's structure or ground state is in some doubt; see the notes after the results.", "values": {"log_moment_slope_with_log_volume": 2.68, "hydrostatic_bulk_modulus_GPa": 69.3}, "structure": {"cell": {"a": 4.194, "b": 36.969, "c": 4.165}, "sites": [["Sc", "4c", 0, 0.0326, 0.25], ["Sc", "4c", 0, 0.2499, 0.25], ["Sc", "4c", 0, 0.4654, 0.25], ["Sc", "4c", 0, 0.612, 0.25], ["Sc", "4c", 0, 0.8267, 0.25], ["Te", "4c", 0, 0.6907, 0.25], ["Te", "4c", 0, 0.9059, 0.25]], "relaxed_in": "r²SCAN", "starting_structure": "a calculated one from the Alexandria database"}, "ground_state": {"method": "r²SCAN", "program": "dft", "energy_above_hull_meV_per_atom": 47, "magnetic_order": "ferromagnetic", "kind_of_order_is_decided_in_this_method": false}, "notes_on_the_results": {"notes": ["With 2% less and more volume (steps of 0.02 in ln V), and the shape and atoms relaxed, in the same magnetic order, the pressure changes by +1.45 and −1.32 GPa, which is a bulk modulus of 69.3 GPa. Each 1% of volume changes a by 0.37%, b by 0.25% and c by 0.38%.", "The integral of the spin density's size, which is 0.17 μB per atom, changes by −4.15% when squeezed and by +6.57% when stretched, so d ln m/d ln V is 2.68. The net moment changes by −0.046 and +0.074 μB per formula unit.", "The remaining notes are on the crystal's structure and ground state.", "The magnetic order is undecided, since the lowest states are too close to rank with confidence."]}, "run_times": {"this_property": ["r²SCAN relaxation in a fixed cell, 8 runs (14 atoms, 288 k-points, spin-polarised): from 46 s (2 steps) to 5.2 min (4 steps) on 16 vCPUs (AMD EPYC), summing to 13 min."]}}